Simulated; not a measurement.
{"formula": "Mn2WO5", "space_group": "C2/c", "property": "orbital make-up of the electronic states", "method": {"name": "r²SCAN+U (U = 1.7 eV on Mn and 3 eV on W), with Löwdin's projections of the states", "program": "our DFT code", "known_error": "In our tests on eleven compounds of Cr to Ni, VASP's U, which acts on other orbitals than our DFT code's, gave the d states 1 to 9 points more of the valence edge, in one made the lowest empty state another band's, and moved the d states' centre up by up to 0.4 eV and the anion's p down by up to 0.6 in the five where those were compared, while another choice of orbitals often changes a share by 10 to 60% of itself."}, "notes": ["Our DFT code projects the states on free atoms' orbitals, made orthogonal by Löwdin's method, and our own script averages over energy, so counts and shares are approximate.", "A shell's centre is the mean energy of the middle 80% of its filled states, over all its element's atoms, and its marks are the means around their 10% and 90% points. Its count includes its share of the bonds, so a formally empty shell has one too.", "What a shell has below the lowest energy that is counted, as in the 2s bands of N, O and F, is left out, so its count can be short.", "Energies are from the valence-band top, and states are counted down to −12 eV. A shell may have gaps between its marks, so its centre is a mean and needn't be a level. Weight in a distant band can pull a mark far out, and the centre too.", "The U lowers the filled states of the shell that it acts on and raises the empty ones, so these figures depend on its size.", "The shares of the highest filled and the lowest empty state are means over any states that are degenerate with them. Those within 0.3 eV can differ, since a flatter band nearby can outweigh that state.", "The rest of the states lies in shells that aren't named, such as most elements' outer s, or in no orbital, as between the atoms. Most metals' empty p shells aren't projected on, so their neighbours' counts and shares take in part of that weight.", "These states are calculated without spin–orbit coupling, which would split W 5d.", "The remaining notes are on the crystal's structure and ground state.", "In our tests on oxides of divalent Mn or Ni, the gap in r²SCAN with a U was mostly too narrow, by up to 1.8 eV.", "r²SCAN+U can choose the wrong magnetic order, or give one to a crystal that really has none."], "structure": {"cell": {"a": 10.829, "b": 5.187, "c": 7.274, "beta": 111.72}, "sites": [["Mn", "8f", 0.1435, 0.4982, 0.2555], ["W", "4a", 0, 0, 0], ["O", "4e", 0, 0.8436, 0.25], ["O", "8f", 0.0801, 0.3092, 0.4614], ["O", "8f", 0.1698, 0.1469, 0.1366]], "relaxed_in": "r²SCAN+U (U = 1.7 eV on Mn and 3 eV on W)", "starting_structure": "a calculated one from the Alexandria database"}, "values": {"filled_shells": {"Mn 3d": {"electrons_per_atom": 5.2, "centre_eV": -2.42, "lower_mark_eV": -5.0, "upper_mark_eV": -0.5}, "W 5d": {"electrons_per_atom": 3.0, "centre_eV": -5.56, "lower_mark_eV": -6.9, "upper_mark_eV": -2.3}, "O 2p": {"electrons_per_atom": 5.0, "centre_eV": -3.89, "lower_mark_eV": -6.4, "upper_mark_eV": -1.4}}, "shares_within_0.3_eV_of_the_valence_band_top_percent": {"Mn 3d": 49, "O 2p": 46, "W 5d": 2, "the rest": 3}, "shares_within_0.3_eV_of_the_conduction_band_bottom_percent": {"W 5d": 65, "O 2p": 24, "Mn 3d": 5, "the rest": 6}, "shares_of_the_highest_filled_state_percent": {"O 2p": 49, "Mn 3d": 49, "the rest": 3}, "shares_of_the_lowest_empty_state_percent": {"W 5d": 65, "O 2p": 22, "Mn 3d": 6, "the rest": 7}}, "ground_state": {"method": "r²SCAN+U", "program": "our DFT code", "energy_above_hull_meV_per_atom": 50, "magnetic_order": "antiferromagnetic"}, "run_times": {"this_property": ["Our DFT code, r²SCAN+U single point with density of states (16 atoms, 144 k-points, 1,152-point k-mesh for the density of states, spin-polarised): 2.0 min on 16 vCPUs (AMD EPYC)."]}}